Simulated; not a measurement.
{"formula": "Ca6HfO8", "space_group": "Fm-3m", "property": "Seebeck coefficient against doping and temperature", "of": {"carriers": "electrons"}, "method": {"name": "Boltzmann equation at a constant relaxation time, on r²SCAN's bands with spin–orbit coupling", "program": "The DFT code and BoltzTraP2 26.3.1"}, "notes": ["BoltzTraP2 interpolated the bands from 36 k-points that symmetry leaves distinct, and misses further points near the edges by about 1 meV.", "Each mass is that of one parabolic band with as many electrons and the same conductivity or Seebeck coefficient.", "While one sign of carrier conducts, the coefficient depends on how the relaxation time changes with energy, and not on its length. The second set of values has scattering in proportion to the density of states, which in doped crystals missed measurements by more, nearly always falling short, and sometimes had the wrong sign.", "Doping only moves the Fermi level in the static crystal's bands, which is crude at 10²¹ per cm³. Phonon drag and polarons are left out, and whether the crystal can be so doped or so heated isn't calculated.", "The remaining notes are on the crystal's structure and ground state.", "The gap in r²SCAN is typically 20 to 30% too narrow, by our tests."], "caution": "Some of these results are doubtful; see the notes after them.", "structure": {"cell": {"a": 9.529}, "sites": [["Ca", "24d", 0, 0.25, 0.25], ["Hf", "4a", 0, 0, 0], ["O", "8c", 0.25, 0.25, 0.25], ["O", "24e", 0.2202, 0, 0]], "relaxed_in": "r²SCAN", "starting_structure": "a calculated one from the Materials Project"}, "values": {"net_doping_per_cm3": [1e+18, 1e+19, 1e+20, 1e+21], "seebeck_coefficient_microvolt_per_K": {"300 K": [-548, -352, -173, -50], "600 K": [-647, -450, -257, -96], "900 K": [-703, -505, -309, -134]}, "seebeck_coefficient_with_scattering_by_density_of_states_microvolt_per_K": {"300 K": [-480, -286, -123, -31], "600 K": [-587, -390, -204, -61], "900 K": [-646, -448, -255, -91]}, "conductivity_over_relaxation_time_1e18_per_ohm_m_s": {"300 K": [0.035, 0.35, 3.5, 34], "600 K": [0.035, 0.35, 3.5, 34], "900 K": [0.034, 0.34, 3.4, 33]}, "fermi_level_above_the_conduction_band_bottom_eV": {"300 K": [-0.1, -0.03, 0.04, 0.22], "600 K": [-0.25, -0.13, 0.0, 0.21], "900 K": [-0.43, -0.25, -0.06, 0.19]}, "conductivity_mass_in_electron_masses": {"300 K": [0.79, 0.8, 0.8, 0.82], "600 K": [0.8, 0.81, 0.81, 0.83], "900 K": [0.82, 0.82, 0.82, 0.85]}, "seebeck_mass_in_electron_masses": {"300 K": [1.5, 1.5, 1.6, 1.7], "600 K": [1.6, 1.6, 1.7, 1.7], "900 K": [1.7, 1.7, 1.7, 1.7]}, "highest_power_factor_over_relaxation_time_1e10_W_per_m_K2_s": {"300 K": 11, "600 K": 32, "900 K": 59}, "doping_at_that_power_factor_per_cm3": {"300 K": 2e+20, "600 K": 5e+20, "900 K": 1e+21}, "seebeck_coefficient_at_that_power_factor_microvolt_per_K": {"300 K": -120, "600 K": -132, "900 K": -134}, "gap_of_these_bands_eV": 4.66}, "ground_state": {"method": "r²SCAN", "program": "dft", "energy_above_hull_meV_per_atom": 12, "magnetic_order": "none"}, "notes_on_the_results": {"notes": ["The bands have a gap of 4.66 eV, against a gap of 4.70 eV without spin–orbit coupling.", "Within 0.3 eV of their bottom, the conduction bands have minima at Γ (one valley, shared by 2 bands) and at Γ (one valley, 0.04 eV higher).", "The highest power factor is sought among the dopings of 10¹⁷ to 10²¹ per cm³ that give the coefficient the carriers' own sign, and leave the Fermi level within 0.5 eV of the gap. At 900 K it is still rising at one of those limits."], "on_the_method": {"known_error": "In our only tests with gaps over 1 eV in r²SCAN, on three oxides and TiCoSb, whose gaps reach 2.2 eV, it fell short of all 14 measured coefficients, typically by a third."}}, "run_times": {"this_property": ["r²SCAN+SOC single point with band energies, 3 runs (15 atoms, 4×4×4 k-mesh): from 10 s (bands at 7 k-points) to 27 s (bands at 37 k-points) on 16 vCPUs (AMD EPYC), summing to 53 s.", "BoltzTraP2, band interpolation and Boltzmann transport (15 atoms, 17 bands, 36 irreducible k-points): 8 s on 4 vCPUs (Intel Xeon).", "BoltzTraP2, band interpolation and search for valleys (15 atoms, 17 bands, 36 irreducible k-points): 2 s on 4 vCPUs (Intel Xeon).", "Together these used 15 vCPU-minutes."]}}